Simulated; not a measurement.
{"step": "CO2* → CO* + O*", "covered_by": "C*, 6 in the cell, or 5.3 a nm²", "face": "Mo(110)", "about": "Part of a network of reactions for the thermal atomic layer deposition of Mo on itself. The slab was cut from the crystal at rev-vdW-DF2's lattice (a = 3.149 Å), and is 6.7 Å thick, with its lowest 50% of atoms held. In rev-vdW-DF2's tests of this slab with Cl, CO and an adatom, a finer k-mesh than the energies' moved an energy of adsorption by up to 0.03 eV (1.5%), a wider cell (where the site was the same) by 0.02 eV (0.8%), and more held layers by 0.02 eV (0.9%), where the percentages are of those energies' mean size. ", "method": "Plane-wave PAW DFT in our DFT code. rev-vdW-DF2 made the structures and vibrations, from starts that learned potentials proposed, and r²SCAN+rVV10, optB88-vdW and RPBE are single points on those structures. optB88-vdW is close kin to rev-vdW-DF2, so their agreement shows little. RPBE has no dispersion, so it binds large fragments too weakly, to the slab and to each other. A star marks what is adsorbed. Energies are electronic, with no zero-point energy unless they say so. PET-MAD ran with D3 dispersion. The slab is Mo64, with its lowest 32 atoms held, in a cell of 1.12 nm² by 22.5 Å, with a dipole correction. Its k-mesh is 2×2 shifted for structures and 3×3 for energies, which are extrapolated from a Gaussian smearing of 0.2 eV. Each energy had a search for lower electronic states. rev-vdW-DF2's also tested for a magnet, and the other methods have spin only where it found one. In a bond or a structure the slab's atoms are marked (s) and the layer's (l), and z is from the slab's highest atom under the layer alone. Atoms count as bonded within 1.22 times the sum of their covalent radii plus 0.1 Å, and hollows of different stacking aren't told apart. Wavenumbers are with the slab held still, so by the reduced mass the stretch of a bond to one of its atoms is too low, by up to about half where that atom is much the lighter. The layer is held still too, so the stretch of a heavy atom's bond to one of its light atoms can be several times too low. The layer's copies are spectators, and whatever the equation names is added to them. Every structure has that same count, which stay whole on the slab but are arranged anew, and its energy is taken against the layer alone, as its own search arranged it, which needn't be the lowest way. What is added can squeeze the spectators into the rest of a small cell, which can cost more than on a wide face at this coverage. Only a metal atom that is added, bare or in a complex, may bond to spectators, and not if one of its ligands is their like. Any other bond to one counts as another species, and so as another step. Whether such a layer would form, or last at a process's temperature, isn't tested here. Each reactant and product is at its lowest found, in a cell of its own with the whole layer.", "the_layer_alone_in_rev-vdW-DF2": {"copies_by_their_bonds": {"C to 5 Mo": 3, "C to 4 Mo": 2, "C to 3 Mo": 1}}, "search": "The learned potential PET-MAD began 18 scans and 40 guesses with the bonds half made, tried tops in 64 further arrangements of the spectators, and refined the lowest. DFT tried 2 of its lowest paths, and a lower one may exist. Moves between sites, of the spectators too, are taken to be faster than the step.", "known_errors": ["Against 15 barriers of small molecules on Ru, Rh, Ir and NiAl, derived from measurements (three are those of functionals that match molecular beams, one of them RPBE), the mean absolute error was 0.41 eV (46% of the mean size) in rev-vdW-DF2, 0.50 (55%) in r²SCAN+rVV10, 0.35 (39%) in optB88-vdW and 0.16 (18%) in RPBE. On average rev-vdW-DF2 put the 7 from the gas 0.56 eV (77%) too low, the 5 splittings on the surface 0.29 eV (31%) too low and the 3 recombinations 0.28 eV (22%) too high. In rev-vdW-DF2, 29 differences between them of over 0.2 eV (0.87 on average) were 58% off, and 86% had the right sign. So rev-vdW-DF2 missed our pass mark (0.2 eV and 25%, with differences under 50% off and 85% right in sign). RPBE met it. Trends between faces are barely tested. No measured case had a halogen, a precursor or a large ligand, or was on Mo or a silicide.", "That check is of clean faces. Among spectators only two values were checked, water's binding among O on Ru and CO's barrier to burning among O on Rh (with 0.44 of a layer, against the measured 0.5), and the mean absolute error was 0.18 eV (20% of the mean size) in rev-vdW-DF2, 0.33 (37%) in r²SCAN+rVV10, 0.18 (21%) in optB88-vdW and 0.27 (30%) in RPBE. These are too few for a pass.", "A lower arrangement may exist. A fragment that is no step's reactant has seldom had such a start.", "Of 161 random states and tops on covered faces, a search twice as long from another seed found one lower by over 0.1 eV for 29 (18%), by 1.12 eV at most, and only a higher one for 25. It found one for 1 of the 2 that had none.", "In 14 random cases with no spin in the narrower cells, VASP's r²SCAN+rVV10 gave the saddles' heights over their two ends within 0.008 eV of this program's on average (1.0% of their mean size), and 0.04 eV at worst."], "outcome": "The top is a saddle that was converged on DFT's forces, with a negative curvature along its mode. DFT relaxations from its two sides gave the structures before and after it. Those could stop at 0.05 eV/Å, so either may be a shelf and no true minimum.", "top_above_the_reactants_eV": {"covered": {"rev-vdW-DF2": 0.54, "r²SCAN+rVV10": 0.62, "optB88-vdW": 0.5, "RPBE": 0.56, "range": "0.12 eV, 22% of their mean size (0.12 eV without RPBE)"}, "clean": {"rev-vdW-DF2": 0.27, "r²SCAN+rVV10": 0.3, "optB88-vdW": 0.24, "RPBE": 0.19}}, "top_above_the_free_molecule_eV": {"covered": {"rev-vdW-DF2": -1.64, "r²SCAN+rVV10": -1.75, "optB88-vdW": -1.76, "RPBE": -0.87, "range": "0.89 eV, 59% of their mean size (0.12 eV without RPBE)", "signs": "agree"}, "clean": {"rev-vdW-DF2": -1.29, "r²SCAN+rVV10": -1.47, "optB88-vdW": -1.3, "RPBE": -0.39}}, "top_above_the_products_eV": {"covered": {"rev-vdW-DF2": 1.83, "r²SCAN+rVV10": 2.0, "optB88-vdW": 1.82, "RPBE": 1.72, "range": "0.28 eV, 15% of their mean size (0.18 eV without RPBE)"}, "clean": {"rev-vdW-DF2": 1.74, "r²SCAN+rVV10": 1.86, "optB88-vdW": 1.76, "RPBE": 1.77}}, "reaction_energy_eV": {"covered": {"rev-vdW-DF2": -1.3, "r²SCAN+rVV10": -1.38, "optB88-vdW": -1.32, "RPBE": -1.16, "range": "0.22 eV, 17% of their mean size (0.08 eV without RPBE)", "signs": "agree"}, "clean": {"rev-vdW-DF2": -1.47, "r²SCAN+rVV10": -1.56, "optB88-vdW": -1.51, "RPBE": -1.58}}, "rise_of_the_top_from_the_clean_face_eV": {"rev-vdW-DF2": -0.35, "r²SCAN+rVV10": -0.28, "optB88-vdW": -0.46, "RPBE": -0.48, "range": "0.20 eV, 51% of their mean size (0.18 eV without RPBE)", "signs": "agree"}, "rates": {"about": "By transition-state theory, at kT/h over the highest in free energy of the top and the two sides, with no tunnelling, diffusion or count of equivalent paths. Where two fragments meet, a constant is per site, and is to be multiplied by both coverages. The adsorbate's atoms vibrate harmonically on a rigid slab, with imaginary modes and those under 50 cm⁻¹ raised to that, which understates the entropy of what is loosely bound. They leave out the layer's own vibrations and the entropy of its arrangements.", "°C": [200, 300, 400], "forward": {"rev-vdW-DF2_zero_point_change_to_the_top_eV": -0.05, "rev-vdW-DF2_prefactor_over_the_top_at_300_°C_per_s": "1.4e+13", "log10_rate_constant_per_s": {"rev-vdW-DF2": [7.9, 8.8, 9.5], "r²SCAN+rVV10": [7.0, 8.2, 8.9], "optB88-vdW": [8.2, 9.2, 9.8], "RPBE": [7.6, 8.6, 9.4], "range": [1.2, 1.0, 0.9], "range_without_RPBE": [1.2, 1.0, 0.9]}}, "backward": {"rev-vdW-DF2_zero_point_change_to_the_top_eV": -0.01, "rev-vdW-DF2_prefactor_over_the_top_at_300_°C_per_s": "9.5e+12", "log10_rate_constant_per_s": {"rev-vdW-DF2": [-6.5, -3.1, -0.7], "r²SCAN+rVV10": [-8.2, -4.5, -1.9], "optB88-vdW": [-6.4, -3.0, -0.6], "RPBE": [-5.3, -2.1, 0.2], "range": [2.9, 2.4, 2.1], "range_without_RPBE": [1.8, 1.5, 1.3]}}, "from_the_gas": {"about": "Of an ideal gas that is trapped at every collision, and then either leaves or takes this step, on 15 sites a nm². It assumes a free way to where the path begins, which may be a ready hole in the layer, so the real chance may be orders of magnitude lower.", "collisions_per_site_and_s_at_10_Pa": [12000.0, 11000.0, 10000.0], "log10_chance_per_collision_if_the_way_in_is_free": {"rev-vdW-DF2": [0.0, 0.0, 0.0], "r²SCAN+rVV10": [0.0, 0.0, 0.0], "optB88-vdW": [0.0, 0.0, 0.0], "RPBE": [0.0, 0.0, 0.0], "range": [0.0, 0.0, 0.0], "range_without_RPBE": [0.0, 0.0, 0.0]}}}, "in_rev-vdW-DF2": {"apart": {"CO2*": "O to 1 Mo; C to 3 Mo; O to 2 Mo", "CO*": "C to 3 Mo; O to 2 Mo", "O*": "O to 3 Mo"}, "along_the_path": {"before": {"eV_against_the_top_on_the_structures_mesh": -0.54, "parting_C2–O3_Å": 1.36, "bonded": "O to 1 Mo; C to 3 Mo; O to 2 Mo"}, "top": {"eV_against_the_top_on_the_structures_mesh": 0.0, "parting_C2–O3_Å": 1.85, "bonded": "O to 1 Mo; C to 2 Mo; O to 2 Mo"}, "after": {"eV_against_the_top_on_the_structures_mesh": -0.78, "parting_C2–O3_Å": 2.64, "bonded": "O to 1 Mo; C to 3 Mo; O to 3 Mo"}}, "at_the_top": {"bonds_to_the_slab_Å": {"O1–Mo(s)": [2.13], "C2–Mo(s)": [2.08, 2.2], "O3–Mo(s)": [1.95, 2.06]}, "own_bonds_Å": {"O1–C2": 1.24}, "bader_charge_e": -1.49, "bader_charges_e": {"O1": -1.1, "C2": 0.55, "O3": -0.93}, "work_function_eV": {"the_layer_alone": 5.18, "with_it": 5.3}, "wavenumbers_cm-1": "380i 118 223 299 358 411 492 602 1467", "to_the_nearest_spectators_Å": ["C2–C(l) 3.32", "O3–C(l) 3.34", "O3–C(l) 3.61"], "structure_Å": "O1 0.00 0.00 2.72; C2 -0.35 0.72 1.77; O3 1.01 1.93 1.46; Mo(s) 0.26 -1.26 1.03; Mo(s) -1.18 0.82 -0.14; Mo(s) 1.71 0.83 -0.14; Mo(s) 0.63 3.21 0.04; C(l) -2.90 1.96 0.05; C(l) 1.70 4.90 0.08; C(l) 4.55 2.42 0.97"}}, "doubts": ["The barrier to getting through the layer from the gas has no estimate here, and may be what limits this step."], "notes_on_the_results": {"doubts": ["CO2*, with the layer, moves an atom of the slab by about 1.46 Å, so it doesn't simply lie on the face as that was cut.", "CO*, with the layer, moves an atom of the slab by about 1.44 Å, so it doesn't simply lie on the face as that was cut.", "O*, with the layer, moves an atom of the slab by about 1.65 Å, so it doesn't simply lie on the face as that was cut.", "The top, with the layer, moves an atom of the slab by about 1.43 Å, so it doesn't simply lie on the face as that was cut."]}, "run_times": ["a search for a fragment's layers with the learned potential PET-MAD (82 atoms): 2,179 s on 16 vCPUs (AMD EPYC).", "anneals by molecular dynamics, and relaxations with a learned potential, and not DFT (70 atoms): 123 s on one shared H100.", "relaxations with a learned potential, and not DFT (70 atoms): 2 s on one shared H100.", "rev-vdW-DF2 relaxation of a slab in our DFT code, 5 runs (70 atoms): 46 to 97 s each on 16 vCPUs (AMD EPYC).", "rev-vdW-DF2 single point on a slab in our DFT code, with a search for lower electronic states, 3 runs (70 to 73 atoms): 41 to 404 s each on 16 vCPUs (AMD EPYC, Intel Xeon).", "a search for a fragment's poses with the learned potential PET-MAD (67 atoms): 138 s on 16 vCPUs (AMD EPYC).", "a search for a step's saddles with the learned potential PET-MAD, 2 runs (67 to 73 atoms): 325 to 1,661 s each on 16 vCPUs (AMD EPYC, Intel Xeon).", "a search for a fragment's poses among spectators with the learned potential PET-MAD (73 atoms): 187 s on 16 vCPUs (AMD EPYC).", "rev-vdW-DF2 search for a saddle and its ends in our DFT code, with the learned potential PET-MAD choosing the steps (73 atoms): 2,481 s on 16 vCPUs (Intel Xeon).", "r²SCAN+rVV10 single point on a slab in our DFT code, with a search for lower electronic states, 2 runs (70 to 73 atoms): 121 to 155 s each on 16 vCPUs (AMD EPYC).", "optB88-vdW single point on a slab in our DFT code, with a search for lower electronic states, 2 runs (70 to 73 atoms): 43 to 61 s each on 16 vCPUs (AMD EPYC).", "RPBE single point on a slab in our DFT code, with a search for lower electronic states, 2 runs (70 to 73 atoms): 31 to 47 s each on 16 vCPUs (AMD EPYC).", "rev-vdW-DF2 force constants of an adsorbate by finite differences in our DFT code (73 atoms): 564 s on 16 vCPUs (Intel Xeon)."]}